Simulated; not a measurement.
{"formula": "C6H8MnO4S2", "space_group": "P2_12_12", "property": "refractive index and optical absorption", "method": {"name": "r²SCAN+rVV10 by independent particles, moved to HSE06's gap, without excitons, local fields, phonons or spin–orbit coupling", "program": "dft", "known_error": "We have no test on magnets, and in our tests on 54 other crystals with direct gaps over 1.2 eV, it missed the refractive index measured below the gap by 3% on average."}, "notes": ["In a magnet one shift for all transitions is crude, and those within an ion's own shell, which colour many such crystals, are missing. Local fields would lower the index and the absorption most for light polarised perpendicular to its layers. In our tests on four layered semiconductors, that index less the one within the layers was 0.2 to 0.6 too high, so a large birefringence may be half the real one, and a small one many times too small or of the wrong sign.", "The onsets share the error of HSE06's gap. We have no test on such salts of divalent manganese, and in our tests on ten ionic halides without moments, to which it gave 4 to 6 eV, HSE06 was 1.1 to 2.6 eV narrower than the measured band gap.", "Coordinates of k are in the reciprocal axes of the conventional cell.", "The remaining notes are on the crystal's structure and ground state.", "Without a U, the gap in r²SCAN+rVV10 of a compound with moments on an open d shell can be several times too narrow.", "r²SCAN+rVV10 can choose the wrong magnetic order, or give one to a crystal that really has none."], "values": {"refractive_index_at_long_wavelengths": 1.74, "electronic_permittivity": 3.02, "refractive_index_at_589_nm": 1.76, "refractive_index_at_589_nm_by_polarisation": {"along a": 1.72, "along b": 1.83, "along c": 1.73}, "birefringence_at_long_wavelengths": 0.11, "birefringence_at_589_nm": 0.116, "abbe_number": 49, "onset_of_direct_absorption_at_1_per_μm_eV": 5.08, "onset_above_band_gap_eV": 0.2, "onset_of_direct_absorption_at_10_per_μm_eV": 6.51, "direct_absorption_at_589_nm_per_μm": 0, "efficiency_of_an_ideal_solar_cell_0.5_μm_thick_by_direct_absorption_percent": 0.0}, "structure": {"cell": {"a": 5.537, "b": 9.276, "c": 8.091}, "sites": [["Mn", "2a", 0, 0, 0.0146], ["H", "4c", 0.0141, 0.2916, 0.4046], ["H", "4c", 0.162, 0.6214, 0.2539], ["H", "4c", 0.1774, 0.9315, 0.5487], ["H", "4c", 0.2422, 0.0815, 0.4236], ["C", "4c", 0.0528, 0.7171, 0.2777], ["C", "4c", 0.1338, 0.9832, 0.431], ["C", "4c", 0.16, 0.2887, 0.1579], ["O", "4c", 0.2061, 0.1866, 0.0619], ["O", "4c", 0.2205, 0.9046, 0.834], ["S", "4c", 0.2464, 0.8731, 0.2623]], "relaxed_in": "r²SCAN+rVV10", "starting_structure": "a measured one from the Crystallography Open Database"}, "ground_state": {"method": "r²SCAN+rVV10", "program": "dft", "energy_above_hull_meV_per_atom": 157, "magnetic_order": "antiferromagnetic"}, "notes_on_the_results": {"notes": ["Every transition is moved up by 1.84 eV, which makes the least direct gap 4.98 eV, as in HSE06. The band gap in HSE06 is 4.89 eV, and without phonons nothing is absorbed between the two.", "The transition across r²SCAN+rVV10's least direct gap, at the zone-boundary point k = (0, 0.5, 0), is weak: its Kane energy 2|p|²/m is 0.04 eV, as a mean over polarisations (0.01 along a, 0.10 along b and 0.00 along c). No transition at that point up to 3.0 eV higher has a mean Kane energy of 1 eV.", "Some polarisation reaches 1 per μm at 4.98 eV, and at 5.17 eV all of them do, a spread of 0.19 eV. By axis, it is first reached at 5.10 eV along a, 4.98 eV along b and 5.17 eV along c. In between, the strongest absorption falls back to 1.7 per μm, at 5.06 eV.", "Up to 12 eV, the mean ε₂, smoothed, has peaks of 0.29 at 5.3 eV, 0.45 at 6.0 eV, 3.2 at 8.7 eV and 3.3 at 9.9 eV.", "The remaining notes are on the crystal's structure and ground state.", "Its volume ends 5% smaller than in the measured structure from which it began. The calculation leaves out thermal and zero-point expansion."]}, "run_times": {"this_property": ["HSE06 single point with band energies (42 atoms, 18 k-points, bands at 9 k-points, spin-polarised): 2.7 min on 16 vCPUs (AMD EPYC).", "r²SCAN+rVV10 single point with independent-particle optics, 2 runs (42 atoms, 90 k-points, spin-polarised): 98 s (1 k-point for the optics, 69 empty bands) and 18 min (112 empty bands) on 16 vCPUs (AMD EPYC).", "Together these used 5.9 vCPU-hours."]}}